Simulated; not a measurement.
{"stack_from_the_bottom_up": "NiSi(010) | 4 atomic planes of Mo(110) | NiSi(010)", "subject": "The electrical resistance and the adhesion of a thin crystalline layer between two conductors, as at the floor of a via in a chip's wiring.", "series": ["Conductors on both sides of 4 atomic planes of Mo(110) (what changes is the conductor, and with it the match of the lattices)", "Liners between two crystals of NiSi(010) (what changes is the liner, which is one sheet, a film of about 1 nm, or a few such films)"], "method": {"structure": "Plane-wave PAW r²SCAN in our DFT code, at 0 K, with a smooth cutoff centred on 480 eV and no spin–orbit coupling. The slab has 224 atoms and 87 Å², with vacuum beyond it and a dipole correction. Its crystals share one plane lattice, at which each bulk was relaxed along the normal. Each lead's outer planes keep that bulk's spacing, and the upper ones move as one block. The rest was relaxed with 10 k-points in the plane and 0.2 eV of Gaussian smearing, without spin.", "search": "The learned potentials PET-MAD-XS and PET-MAD proposed forms, in 945 relaxations and short anneals. Those varied each crystal's translation and twin, and the number of each lead's atoms at its face (by whole formula units), which come from or go to its bulk. The first, independent searches ended 0.00 and 0.12 J/m² over PET-MAD's lowest, and others went on from their forms, so a lower one may well exist. r²SCAN relaxed 7 forms, and the lowest that kept both leads' crystals whole is given. The faces, their terminations and orientation, and the repeat were chosen, and not searched. The interfaces were kept sharp, so mixing and reaction weren't tried.", "resistance": "Landauer transmission at zero bias between two semi-infinite perfect crystals, from plane-wave PAW DFT in our DFT code, in r²SCAN, PBEsol and LAK (the meta-GGA of Lebeda, Aschebrock and Kümmel), all on one structure. The junction's potential comes from a slab of 368 atoms, with about 15 Å or more of each crystal, k-points that span 38 Å or more, a Gaussian smearing of 0.1 eV and no search for lower electronic states. Each crystal's potential comes from a bulk run of its own. The plane waves fade out smoothly around 480 eV in r²SCAN, 360 eV in PBEsol and 570 eV in LAK. The conductance per area, G, is averaged over the electrons' energies at 300 K, with the atoms at rest, and is summed over 58 inequivalent k-points in r²SCAN, on a fixed mesh of 14×8. With G₁ and G₂ the perfect crystals' ballistic conductances, the specific resistance is 1/G − (1/G₁ + 1/G₂)/2, a formula that takes the arriving electrons' directions to be randomised. 1 fΩ m² is 10⁻¹⁵ Ω m².", "adhesion": "The work of adhesion parts two materials. A bare lead is left with a perfect, pure face, for which any atoms come from or go to its bulk, and a film stays on its other side. The stack has the same layers from both ends, so only its upper side was parted. Each half keeps the stack's plane lattice, and was shaken and relaxed by r²SCAN, with no search for reconstructions. The energies are single points with 20 k-points and 0.15 eV of smearing, extrapolated to none, each with a search for lower electronic states, which tries other magnetic orders in r²SCAN only. PBEsol and RPBE use r²SCAN's structures, scaled evenly to their own mean volume of the two leads."}, "checks_and_errors": {"resistance": "This method missed its lab check. On sharp joins of 27 pairs of elemental metals, the main method differed from the resistances measured in cold, mostly sputtered multilayers by a factor of 1.8 on average, with 16 too high, and several off by over threefold. A magnet counted by a quarter of the sum of its two spins' resistances. Without the 4 pairs that mix most in those samples the mean factor was 1.6. Where two pairs' measurements differ by over 75%, it ordered them rightly 83% of the time. Through a layer of h-BN it was many orders of magnitude under the one measurement, whose transferred sheet may not have been in clean contact. We found no usable measurement for a conducting liner, a residue or a compound's join. As a second code, SIESTA with TBtrans repeated 88 of our smaller junctions in PBEsol, on the same structures and by the same formula. Of those, 53 had a liner or residue, and 81 were drawn at random. It gave no result on 2 more. It hadn't finished 2 more. Our DFT code's whole resistance differed from SIESTA's by a median 1.9%, and by at most 17%.", "adhesion": "Works of adhesion missed our lab check, on 12 similar pairs, nearly all with Cu. Clean cells at 0 K differed from the measurements, most of which were made hot, by 99% of their size on average (10 too high).", "our_tests_of_these_stacks": "In 12 stacks, longer leads with refined k-points moved the resistance by under 4%, but by 9% through graphene. In eight, denser k-points moved the work by under 1%. Relaxing 4 Å more of each lead moved the work by up to 3%, and the resistance by up to 4% in six joins and by 5, 9 and 21% through three crystalline films. In 11 such stacks drawn at random, a search of twice the effort from another seed found a form over 0.01 J/m² lower once, by 0.08 J/m². The match matters more: Mo(001) | TiN(001) | Mo(001) had about three times the resistance and twice the adhesion with Mo[100] along TiN[110], atom for atom, as with their cube axes aligned, at 8:9 cells. ", "limits": "The film has no vacancies or grain boundaries, and its atoms are at rest, so it lacks a real film's own resistivity, and its resistance needn't rise with its thickness. A real liner is often amorphous, off its formula or oxidised. A small repeat has no widely spaced misfit dislocations, and fixes the crystals' orientation and strain."}, "layers_in_r²SCAN": {"lower NiSi": {"crystal": "MnP type", "axes_of_its_indices_A": [5.1, 3.3, 5.6], "surface_cells": 3, "principal_strains_in_the_plane_percent": [1.7, 0.5], "strain_along_the_normal_percent": -1.5}, "Mo": {"crystal": "bcc", "surface_cells": 13, "principal_strains_in_the_plane_percent": [-1.0, -3.3], "height_from_its_lowest_atom_to_its_highest_A": 6.98, "mean_and_largest_distance_of_an_atom_from_its_crystal's_site_A": [0.05, 0.22], "least_angle_between_its_closest_rows_and_those_of_the_crystal_below_deg": 1}, "upper NiSi": {"crystal": "MnP type", "axes_of_its_indices_A": [5.1, 3.3, 5.6], "surface_cells": 3, "principal_strains_in_the_plane_percent": [1.7, 0.5], "strain_along_the_normal_percent": -1.5, "least_angle_between_its_closest_rows_and_those_of_the_crystal_below_deg": 1}, "atoms_added_to_the_lower_and_the_upper_lead's_perfect_face": [2, 2]}, "resistance": {"by_method": {"r²SCAN": {"specific_resistance_fOhm_m2": 2.83, "conductance_per_fOhm_m2": 0.22, "perfect_crystal's_ballistic_conductance_per_fOhm_m2": 0.582, "percent_of_channels_reflected": 62.2, "change_in_the_resistance_on_every_other_k_point_percent": 0.0}, "PBEsol": {"specific_resistance_fOhm_m2": 2.72, "conductance_per_fOhm_m2": 0.2266, "perfect_crystal's_ballistic_conductance_per_fOhm_m2": 0.591, "percent_of_channels_reflected": 61.6, "change_in_the_resistance_on_every_other_k_point_percent": 0.6}, "LAK": {"specific_resistance_fOhm_m2": 2.96, "conductance_per_fOhm_m2": 0.2131, "perfect_crystal's_ballistic_conductance_per_fOhm_m2": 0.578, "percent_of_channels_reflected": 63.1, "change_in_the_resistance_on_every_other_k_point_percent": 0.1}}, "range_across_methods_as_percent_of_their_mean": 8.6, "what_it_adds_to_a_via_of_10_by_10_nm_in_r²SCAN_ohm": 28.3}, "adhesion": {"Mo | upper NiSi": {"work_of_adhesion_J_m2": {"r²SCAN": 3.98, "PBEsol": 4.22, "RPBE": 3.34}, "work_functions_of_the_parted_faces_in_r²SCAN_eV": {"lower half": 4.67, "upper half": 4.78}}}, "other_low_forms": [{"r²SCAN_energy_over_the_given_form_J_m2": 0.013, "atoms_added_to_the_lower_and_the_upper_lead's_perfect_face": [2, 0], "r²SCAN_specific_resistance_fOhm_m2": 2.85}], "with_copper_for_comparison": {"Cu(111) | 4 atomic planes of Mo(110) | Cu(111)": {"specific_resistance_fOhm_m2": {"r²SCAN": 1.44, "PBEsol": 1.34, "LAK": 1.55}, "work_of_adhesion_J_m2": {"r²SCAN": 3.59, "PBEsol": 3.83, "RPBE": 2.86}}}, "bonds_and_charges_in_r²SCAN": {"lower NiSi | Mo": {"spacing_of_the_two_first_layers_A": 2.16, "their_ranges_of_heights_A": [0.53, 0.3], "pairs_of_the_two_materials": {"Si-Mo": {"shortest_A": 2.47, "within_3.07_A": {"per_nm2": 24.0, "mean_A": 2.67}}, "Ni-Mo": {"shortest_A": 2.45, "within_3.3_A": {"per_nm2": 27.5, "mean_A": 2.84}}}, "atoms_at_the_interface": {"lower NiSi": {"Ni": {"atoms": 7, "mean_bader_charge_e": -0.48}, "Si": {"atoms": 7, "mean_bader_charge_e": 0.11}}, "Mo": {"Mo": {"atoms": 13, "mean_bader_charge_e": 0.15}}}}, "Mo | upper NiSi": {"spacing_of_the_two_first_layers_A": 2.16, "their_ranges_of_heights_A": [0.3, 0.52], "pairs_of_the_two_materials": {"Mo-Si": {"shortest_A": 2.47, "within_3.07_A": {"per_nm2": 24.0, "mean_A": 2.68}}, "Mo-Ni": {"shortest_A": 2.45, "within_3.3_A": {"per_nm2": 27.5, "mean_A": 2.84}}}, "atoms_at_the_interface": {"Mo": {"Mo": {"atoms": 13, "mean_bader_charge_e": 0.15}}, "upper NiSi": {"Ni": {"atoms": 7, "mean_bader_charge_e": -0.47}, "Si": {"atoms": 7, "mean_bader_charge_e": 0.11}}}}, "the leads' deeper relaxed planes": {"lower NiSi": {"Ni": {"atoms": 18, "mean_bader_charge_e": -0.48}, "Si": {"atoms": 18, "mean_bader_charge_e": 0.5}}, "upper NiSi": {"Ni": {"atoms": 18, "mean_bader_charge_e": -0.48}, "Si": {"atoms": 18, "mean_bader_charge_e": 0.5}}}, "net_bader_charge_e_per_nm2": {"lower NiSi": -2.5, "Mo": 5.0, "upper NiSi": -2.5}}, "structure": {"about": "The relaxed slab. Its first 36 atoms and its next 36 are perfect crystal, which the lower and the upper lead continue.", "cell_A": [[7.6123, 0.0, 0.0], [-2.7286, 11.4731, 0.0], [0.0, 0.0, 45.0]], "atoms_A": [["Si", 2.921, 3.383, 9.793], ["Si", -0.526, 7.207, 9.793], ["Si", 3.64, 11.032, 9.793], ["Si", 3.226, 0.163, 9.793], ["Si", -0.221, 3.987, 9.793], ["Si", 3.944, 7.812, 9.793], ["Ni", -0.218, 1.71, 9.793], ["Ni", 3.948, 5.534, 9.793], ["Ni", 0.501, 9.359, 9.793], ["Ni", -1.722, 10.809, 9.793], ["Ni", 5.172, 3.16, 9.793], ["Ni", 1.725, 6.984, 9.793], ["Si", 1.32, 0.932, 8.147], ["Si", 5.486, 4.757, 8.147], ["Si", 2.039, 8.581, 8.147], ["Si", -1.104, 9.185, 8.147], ["Si", 5.79, 1.537, 8.147], ["Si", 2.343, 5.361, 8.147], ["Ni", 3.539, 1.76, 8.147], ["Ni", 0.092, 5.584, 8.147], ["Ni", 4.258, 9.408, 8.147], ["Ni", 2.035, 10.858, 8.147], ["Ni", 1.317, 3.21, 8.147], ["Ni", 5.482, 7.034, 8.147], ["Si", 2.921, 3.383, 6.5], ["Si", -0.526, 7.207, 6.5], ["Si", 3.64, 11.032, 6.5], ["Si", 3.226, 0.163, 6.5], ["Si", -0.221, 3.987, 6.5], ["Si", 3.944, 7.812, 6.5], ["Ni", -0.218, 1.71, 6.5], ["Ni", 3.948, 5.534, 6.5], ["Ni", 0.501, 9.359, 6.5], ["Ni", -1.722, 10.809, 6.5], ["Ni", 5.172, 3.16, 6.5], ["Ni", 1.725, 6.984, 6.5], ["Ni", 3.495, 6.998, 34.313], ["Ni", -0.67, 3.174, 34.313], ["Ni", 0.048, 10.823, 34.313], ["Ni", 4.719, 4.624, 34.313], ["Ni", 0.554, 0.8, 34.313], ["Ni", 1.272, 8.448, 34.313], ["Si", -0.978, 8.671, 34.313], ["Si", 2.468, 4.847, 34.313], ["Si", 5.915, 1.023, 34.313], ["Si", -0.674, 5.451, 34.313], ["Si", 2.773, 1.627, 34.313], ["Si", 3.491, 9.276, 34.313], ["Ni", -0.36, 7.048, 35.959], ["Ni", 3.087, 3.224, 35.959], ["Ni", 3.805, 10.873, 35.959], ["Ni", 0.864, 4.674, 35.959], ["Ni", 4.311, 0.849, 35.959], ["Ni", 5.029, 8.498, 35.959], ["Si", 5.033, 6.221, 35.959], ["Si", 0.868, 2.396, 35.959], ["Si", 1.586, 10.045, 35.959], ["Si", 5.338, 3.001, 35.959], ["Si", -1.556, 10.65, 35.959], ["Si", 1.891, 6.825, 35.959], ["Ni", 3.495, 6.998, 37.606], ["Ni", -0.67, 3.174, 37.606], ["Ni", 0.048, 10.823, 37.606], ["Ni", 4.719, 4.624, 37.606], ["Ni", 0.554, 0.8, 37.606], ["Ni", 1.272, 8.448, 37.606], ["Si", -0.978, 8.671, 37.606], ["Si", 2.468, 4.847, 37.606], ["Si", 5.915, 1.023, 37.606], ["Si", -0.674, 5.451, 37.606], ["Si", 2.773, 1.627, 37.606], ["Si", 3.491, 9.276, 37.606], ["Mo", 1.46, 10.667, 18.609], ["Mo", 1.433, 8.014, 18.613], ["Mo", 1.493, 5.387, 18.586], ["Mo", 1.511, 2.75, 18.629], ["Mo", 1.604, 0.111, 18.691], ["Mo", -1.079, 8.928, 18.628], ["Mo", -1.022, 6.263, 18.866], ["Mo", 6.551, 3.598, 18.678], ["Mo", 6.663, 0.985, 18.72], ["Mo", 4.031, 9.833, 18.726], ["Mo", 3.979, 7.136, 18.594], ["Mo", 4.062, 4.45, 18.65], ["Mo", 4.074, 1.817, 18.565], ["Mo", 5.393, 0.087, 20.912], ["Mo", 2.716, 8.905, 20.886], ["Mo", 2.753, 6.258, 20.865], ["Mo", 2.788, 3.604, 20.901], ["Mo", 2.844, 0.975, 20.9], ["Mo", 0.172, 9.796, 20.916], ["Mo", 0.214, 7.158, 20.953], ["Mo", 0.256, 4.487, 20.955], ["Mo", 0.284, 1.856, 20.951], ["Mo", -2.364, 10.681, 20.947], ["Mo", 5.263, 8.035, 20.934], ["Mo", 5.295, 5.37, 20.953], ["Mo", 5.345, 2.726, 20.91], ["Mo", 6.657, 0.978, 23.158], ["Mo", 3.971, 9.784, 23.173], ["Mo", 3.992, 7.157, 23.161], ["Mo", 4.074, 4.508, 23.155], ["Mo", 4.089, 1.86, 23.171], ["Mo", 1.397, 10.664, 23.145], ["Mo", 1.452, 8.017, 23.176], ["Mo", 1.5, 5.378, 23.185], ["Mo", 1.554, 2.723, 23.211], ["Mo", 1.586, 0.081, 23.231], ["Mo", -1.104, 8.895, 23.212], ["Mo", -1.045, 6.267, 23.221], ["Mo", 6.617, 3.613, 23.209], ["Mo", 0.268, 1.837, 25.494], ["Mo", -2.401, 10.685, 25.516], ["Mo", 5.225, 8.046, 25.478], ["Mo", 5.315, 5.407, 25.418], ["Mo", 5.365, 2.749, 25.479], ["Mo", 5.419, 0.09, 25.243], ["Mo", 2.651, 8.896, 25.427], ["Mo", 2.764, 6.283, 25.384], ["Mo", 2.863, 3.656, 25.383], ["Mo", 2.811, 0.959, 25.512], ["Mo", 0.163, 9.747, 25.452], ["Mo", 0.18, 7.111, 25.548], ["Mo", 0.296, 4.49, 25.497], ["Ni", 3.583, 7.018, 27.7], ["Ni", -0.73, 3.243, 27.737], ["Ni", 1.881, 10.766, 27.416], ["Ni", 4.638, 4.558, 27.747], ["Ni", 0.575, 0.773, 27.927], ["Ni", 1.302, 8.379, 27.733], ["Si", -0.987, 8.492, 27.557], ["Si", 2.323, 5.041, 27.573], ["Si", 6.057, 1.08, 27.515], ["Si", -0.772, 5.554, 27.612], ["Si", 3.808, 2.258, 27.493], ["Si", 3.837, 9.336, 27.547], ["Ni", -0.367, 7.047, 29.339], ["Ni", 3.093, 3.265, 29.456], ["Ni", 3.761, 10.856, 29.322], ["Ni", 0.847, 4.721, 29.325], ["Ni", 4.367, 0.897, 29.36], ["Ni", 5.045, 8.493, 29.352], ["Si", 5.017, 6.199, 29.333], ["Si", 0.854, 2.431, 29.463], ["Si", 1.547, 10.029, 29.479], ["Si", 5.372, 3.04, 29.421], ["Si", -1.611, 10.605, 29.498], ["Si", 1.92, 6.857, 29.315], ["Ni", 3.493, 6.998, 31.015], ["Ni", -0.652, 3.198, 31.07], ["Ni", 0.049, 10.809, 31.083], ["Ni", 4.715, 4.646, 31.036], ["Ni", 0.547, 0.801, 31.041], ["Ni", 1.267, 8.417, 31.042], ["Si", -0.984, 8.643, 31.016], ["Si", 2.443, 4.88, 31.003], ["Si", 5.914, 1.028, 31.014], ["Si", -0.67, 5.472, 30.998], ["Si", 2.802, 1.608, 30.994], ["Si", 3.493, 9.282, 30.993], ["Ni", -0.362, 7.05, 32.669], ["Ni", 3.081, 3.229, 32.654], ["Ni", 3.795, 10.874, 32.672], ["Ni", 0.863, 4.688, 32.678], ["Ni", 4.31, 0.852, 32.683], ["Ni", 5.017, 8.502, 32.662], ["Si", 5.034, 6.226, 32.672], ["Si", 0.883, 2.4, 32.678], ["Si", 1.601, 10.037, 32.679], ["Si", 5.329, 2.996, 32.676], ["Si", -1.575, 10.64, 32.684], ["Si", 1.896, 6.817, 32.673], ["Si", -0.355, 10.95, 27.577], ["Ni", 1.642, 2.891, 27.404], ["Ni", -0.131, 1.729, 16.408], ["Ni", 0.439, 9.423, 16.372], ["Ni", 5.777, 5.478, 16.688], ["Ni", -1.802, 10.742, 16.36], ["Ni", 1.744, 6.954, 16.179], ["Ni", 5.202, 3.089, 16.374], ["Si", 2.911, 3.195, 16.553], ["Si", 3.496, 11.218, 16.527], ["Si", -0.384, 7.259, 16.597], ["Si", 3.13, 0.262, 16.495], ["Si", 4.979, 8.441, 16.612], ["Si", 0.122, 4.047, 16.558], ["Ni", 3.532, 1.758, 14.768], ["Ni", 4.264, 9.449, 14.652], ["Ni", 0.048, 5.565, 14.783], ["Ni", 2.017, 10.903, 14.779], ["Ni", 5.54, 7.082, 14.746], ["Ni", 1.331, 3.204, 14.754], ["Si", 1.305, 0.91, 14.775], ["Si", 2.022, 8.614, 14.644], ["Si", 5.445, 4.74, 14.626], ["Si", -1.068, 9.225, 14.685], ["Si", 2.288, 5.316, 14.605], ["Si", 5.819, 1.568, 14.792], ["Ni", -0.22, 1.708, 13.091], ["Ni", 0.52, 9.382, 13.033], ["Ni", 3.949, 5.52, 13.021], ["Ni", -1.726, 10.829, 13.071], ["Ni", 1.718, 6.986, 13.064], ["Ni", 5.166, 3.128, 13.063], ["Si", 2.915, 3.353, 13.09], ["Si", 3.615, 11.064, 13.104], ["Si", -0.527, 7.212, 13.091], ["Si", 3.229, 0.183, 13.107], ["Si", 3.973, 7.792, 13.112], ["Si", -0.22, 3.992, 13.113], ["Ni", 3.537, 1.761, 11.437], ["Ni", 4.252, 9.413, 11.452], ["Ni", 0.082, 5.585, 11.435], ["Ni", 2.034, 10.872, 11.428], ["Ni", 5.481, 7.036, 11.422], ["Ni", 1.304, 3.212, 11.444], ["Si", 1.321, 0.937, 11.435], ["Si", 2.055, 8.584, 11.428], ["Si", 5.501, 4.748, 11.427], ["Si", -1.113, 9.18, 11.429], ["Si", 2.324, 5.351, 11.421], ["Si", 5.796, 1.528, 11.433], ["Si", 3.539, 5.654, 16.529], ["Ni", 2.813, 9.069, 16.705]]}, "run_times": ["r²SCAN relaxation of a bulk crystal, in our DFT code (8 atoms): 23 s on 16 vCPUs (AMD EPYC).", "r²SCAN relaxation of a bulk crystal, in our DFT code (1 atoms): 5 s on 8 vCPUs (AMD EPYC).", "r²SCAN relaxation of the bulk crystals on their common plane lattice, in our DFT code (8 atoms): 87 s on 16 vCPUs (AMD EPYC).", "search for the stack's forms with the learned potentials PET-MAD-XS and PET-MAD, 4 runs (220 to 224 atoms): 1,125 to 3,072 s each on 16 vCPUs (AMD EPYC, Intel Xeon).", "r²SCAN relaxation of the stack, in our DFT code, 7 runs (220 to 228 atoms): 34 to 49 s each on one H100.", "r²SCAN single point of a strained bulk crystal, in our DFT code (8 atoms): 64 s on 16 vCPUs (AMD EPYC).", "r²SCAN single point, in our DFT code, 3 runs (138 to 224 atoms): 78 to 121 s each on one H100.", "r²SCAN relaxation of one of the parted halves, in our DFT code (138 atoms): 22 s on one H100.", "PBEsol relaxation of a bulk crystal, in our DFT code (8 atoms): 32 s on 16 vCPUs (AMD EPYC).", "PBEsol single point, in our DFT code, 2 runs (138 to 224 atoms): 46 to 64 s each on one H100.", "RPBE relaxation of a bulk crystal, in our DFT code (8 atoms): 24 s on 16 vCPUs (AMD EPYC).", "RPBE single point, in our DFT code, 2 runs (138 to 224 atoms): 47 to 87 s each on one H100.", "r²SCAN relaxation of one of the parted halves, in our DFT code (84 atoms): 122 s on 16 vCPUs (AMD EPYC).", "r²SCAN single point, in our DFT code (84 atoms): 5,116 s on 16 vCPUs (Intel Xeon).", "PBEsol single point, in our DFT code (84 atoms): 547 s on 16 vCPUs (Intel Xeon 6975P-C).", "RPBE single point, in our DFT code (84 atoms): 1,318 s on 16 vCPUs (Intel Xeon).", "PBEsol single point of a strained bulk crystal, in our DFT code (8 atoms): 151 s on 16 vCPUs (Intel Xeon).", "RPBE single point of a strained bulk crystal, in our DFT code (8 atoms): 80 s on 16 vCPUs (Intel Xeon).", "r²SCAN transmission in our DFT code, 2 runs (366 to 368 atoms): 158 to 170 s each on one H100.", "PBEsol transmission in our DFT code (368 atoms): 124 s on one H100.", "LAK transmission in our DFT code (368 atoms): 294 s on one H100."]}